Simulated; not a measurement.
{"formula": "PbCdNiF6", "space_group": "P-31c", "property": "relaxed structure and formation energy", "method": {"name": "r²SCAN+U (U = 2.4 eV on Ni)", "program": "dft", "known_error": "On oxides and halides with a U in our tests, it missed measured formation enthalpies by 0.03 eV per atom and volumes by 1% on average. Its competing phases and elements may have used any of our builds. Put on one zero, their energies agreed within 0.13 meV per atom in nine of ten, but about one magnetic run in fifty ended in another state."}, "notes": ["A learned potential took the relaxation's first steps, and DFT finished it. No distortion of lower symmetry was looked for, except any that an order of spins or orbitals brings, so the crystal may be unstable against one.", "The values with spin–orbit coupling rest on a further run, with no atom moved and the spins started along c. All the others leave it out. In our tests on four compounds of Pb, formation energies lay 0.12 eV per atom below measured enthalpies on average without the coupling, and 0.03 below with it.", "The hull is built from a list of measured and predicted phases of these elements, in the same method. Most of those were relaxed by a learned potential and then loosely by DFT, which in a few left the potential's cell as it was.", "The energies of the metals with a U, and of O₂, F₂ and Cl₂, each have a shift that is fitted to measured formation enthalpies.", "In our tests on fluorides of Cr and Co, the method favoured the metal's higher valence by about 0.2 eV per metal atom, which bears on the energy above the hull.", "The formation energy is relative to fcc Pb, hcp Cd, Ni's fitted energy and F₂'s fitted energy.", "Our list of phases has no other structure of this formula, so none was compared.", "Its gap is called direct or indirect in the zone of the magnetic cell, which is twice as large as the crystal's primitive cell and folds its bands.", "In our tests on five chlorides and bromides, the gap in r²SCAN with a U was up to 1.5 eV too narrow. We have tested no fluoride, whose gap may be several eV too narrow.", "With spin–orbit coupling a gap in r²SCAN+U is usually too narrow, so it needn't be nearer the real one than the gap without.", "r²SCAN+U can choose the wrong magnetic order, or give one to a crystal that really has none."], "caution": "Some of these results are doubtful; see the notes after them.", "structure": {"cell": {"a": 5.589, "c": 10.257}, "sites": [["Pb", "2b", 0, 0, 0], ["Cd", "2c", "1/3", "2/3", 0.25], ["Ni", "2d", "2/3", "1/3", 0.25], ["F", "12i", 0.0293, 0.3731, 0.6405]], "relaxed_in": "r²SCAN+U (U = 2.4 eV on Ni)", "before_relaxation": {"source": "a calculated one from the Alexandria database", "space_group": "P-31c", "cell": {"a": 5.675, "c": 10.312}, "sites": [["Pb", "2b", 0, 0, 0], ["Cd", "2c", "1/3", "2/3", 0.25], ["Ni", "2d", "2/3", "1/3", 0.25], ["F", "12i", 0.0301, 0.3726, 0.6402]]}}, "values": {"formation_energy_eV_per_atom": -2.424, "energy_above_hull_meV_per_atom": 45, "band_gap_eV": 4.32, "gap_is_direct": false, "least_direct_gap_eV": 4.48, "density_g_per_cm3": 5.89, "volume_Å3_per_atom": 15.42, "magnetic_order": "antiferromagnetic", "kind_of_order_is_decided_in_this_method": true, "net_moment_μB_per_formula_unit": 0.0, "formation_energy_with_spin_orbit_eV_per_atom": -2.379, "band_gap_with_spin_orbit_eV": 4.09, "dimensions_of_bonding": 3, "is_polar": false, "nearest_neighbours_Å": {"Ni–F": 2.01, "Cd–F": 2.23, "Pb–F": 2.47}, "neighbours": {"Pb": "6 F at 2.47 Å [PbF₆ octahedron]", "Cd": "6 F at 2.23 Å [CdF₆ octahedron, angles 76 to 97°]", "Ni": "6 F at 2.01 Å [NiF₆ octahedron]", "F": "1 Ni at 2.01 Å, 1 Cd at 2.23 Å and 1 Pb at 2.47 Å"}, "shortest_distances_of_other_pairs_Å": {"Cd–Ni": 3.23}, "lowest_mixture_of_other_formulas": [{"formula": "Pb2NiF6", "space_group": "P4_2/ncm", "share_of_atoms": 0.5, "formation_energy_eV_per_atom": -2.495, "structure_is_by_analogy": true}, {"formula": "CdF2", "space_group": "Fm-3m", "share_of_atoms": 0.333, "formation_energy_eV_per_atom": -2.509, "structure_is_from": "the Materials Project"}, {"formula": "NiF2", "space_group": "P4_2/mnm", "share_of_atoms": 0.167, "formation_energy_eV_per_atom": -2.309, "structure_is_from": "the Materials Project"}], "energy_above_that_mixture_meV_per_atom": 45}, "notes_on_the_results": {"notes": ["The lowest orders that were compared lie within 1 meV per magnetic atom of each other, so in this method the crystal would order only below about 10 K, if at all, unless other pairs of spins couple more strongly.", "Through its 6 F, Pb shares corners with 6 Cd and 6 Ni. Through its 6 F, Cd shares edges with 3 Ni, and corners with 6 Pb. Through its 6 F, Ni shares edges with 3 Cd, and corners with 6 Pb.", "Occupations of the d shells' natural orbitals, out of 1 for each spin, with U = 2.4 eV on Ni: Ni, majority 1.00 × 5 and minority 1.00 × 3, 0.10 × 2.", "Its band edges weren't searched for again with spin–orbit coupling, so its gap with that may be too wide."]}, "run_times": {"relaxation_and_ground_state": ["The learned potential PET-OMat, first guess at the structure, which DFT may not use (18 atoms): 9 s on 4 vCPUs (Intel Xeon).", "r²SCAN+U single point, 5 runs (18 atoms): from 15 s (48 k-points, light settings) to 29 s (4×4×4 k-mesh, spin-polarised, light settings) on 4 vCPUs (Intel Xeon), summing to 98 s.", "r²SCAN+U single point, 7 runs (spin-polarised): from 12 s (36 atoms, 24 k-points, light settings) to 47 s (36 atoms, 96 k-points) on 16 vCPUs (Intel Xeon), summing to 2.9 min.", "r²SCAN+U relaxation (18 atoms, 48 k-points, spin-polarised, 5 steps): 8 s on 16 vCPUs (Intel Xeon).", "r²SCAN+U single point with band energies, 3 runs (36 atoms, spin-polarised): from 33 s (12 k-points, bands at 14 k-points) to 87 s (96 k-points, bands at 69 k-points) on 16 vCPUs (Intel Xeon), summing to 3.4 min.", "r²SCAN+U+SOC single point with band energies (36 atoms, 12 k-points, bands at 14 k-points): 1.9 min on 16 vCPUs (Intel Xeon).", "Together these used 2.3 vCPU-hours."]}}